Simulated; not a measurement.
{"formula": "GeO2", "space_group": "P4_2/mnm", "property": "relaxed structure and ground state", "method": {"name": "rVV10", "program": "VASP 6.6.1", "in_general": "The crystal is relaxed with density functional theory in VASP, a plane-wave PAW code, using rVV10, a nonlocal van der Waals functional, with spin. DFT starts from a learned potential's guess (PET-MAD or PET-OMat) where that lies near the starting structure, and from the starting structure too where the guess goes far. A few collinear magnetic orders are tried wherever a moment survives, and the relaxation keeps the starting symmetry unless such an order lowers it. All this is at 0 K, for perfectly ordered crystals, without zero-point energy, spin–orbit coupling or a Hubbard U. VASP gives the energies, forces and stresses, and our own optimiser moves the atoms and the cell, with the stress corrected for the finite cutoff."}, "values": {"volume_Å3_per_atom": 9.92, "density_g_per_cm3": 5.84, "formation_energy_eV_per_atom": -1.708, "band_gap_eV": 0.82, "least_direct_gap_eV": 0.82, "magnetic_order": "none"}, "structure": {"cell": {"a": 4.501, "c": 2.937}, "sites": [["Ge", "2a", 0, 0, 0], ["O", "4f", 0.3066, 0.3066, 0]], "relaxed_in": "rVV10", "starting_structure": "a measured one from the Crystallography Open Database", "before_relaxation": {"space_group": "P4_2/mnm", "cell": {"a": 4.397, "c": 2.863}, "sites": [["Ge", "2a", 0, 0, 0], ["O", "4f", 0.3063, 0.3063, 0]]}}, "measured": ["Measured at an unlisted temperature: a = 4.397 Å and c = 2.863 Å (Haines et al., Physics and Chemistry of Minerals, 2000; COD 9006849). The relaxed volume is 7.5% larger. In the measured cell, the relaxed fractional coordinates put every atom within 0.01 Å of its measured place."], "notes_on_the_results": {"notes": ["Relaxed GeO₂: space group P4_2/mnm, 6 atoms in the primitive cell, 9.92 Å³ per atom, 5.84 g/cm³", "Neighbours: Ge has 6 O (4 at 1.92 and 2 at 1.95 Å) [GeO₆ octahedron, angles 80 to 100°]. O has 3 Ge (2 at 1.92 and 1 at 1.95 Å). The shortest Ge–Ge distance is 2.94 Å.", "Formation energy: −1.708 eV per atom, from Ge (space group Fd-3m) and O₂ molecules.", "Magnetism: no moments survive from a start with parallel spins.", "Band gap (rVV10): 0.82 eV, direct, at Γ."]}, "run_times": {"this_calculation": ["VASP, rVV10 single point, 2 runs (6 atoms): 19 s (72 k-points, spin-polarised, light settings) and 38 s (320 k-points) on 16 vCPUs.", "The learned potential PET-OMat, finite-difference Hessian to precondition DFT's relaxation, 2 runs (6 atoms): 13 to 17 s each on 4 vCPUs (AMD EPYC).", "VASP, rVV10 relaxation, 2 runs (6 atoms, 3 steps): 40 s (72 k-points) and 51 s (144 k-points) on 16 vCPUs (Intel Xeon).", "VASP, rVV10 single point with band energies (6 atoms, 320 k-points, bands at 196 k-points): 51 s on 16 vCPUs (AMD EPYC).", "Together these used 55 vCPU-minutes."]}}